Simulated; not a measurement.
{"formula": "ScRu6Al5", "space_group": "Immm", "property": "plasma frequency and Fermi velocity", "method": {"name": "r²SCAN", "program": "The DFT code and BoltzTraP2 26.3.1", "known_error": "In our tests on 28 metals, its plasma frequencies missed the measured ones by 13% in the median and were mostly too high, most of all in the magnets Fe and FeSn, at 1.7 and 2.6 times the measured."}, "notes": ["BoltzTraP2 interpolated the bands from 1455 irreducible k-points. The sums over the Fermi surface are at 300 K, without spin–orbit coupling. The plasma frequency is Drude's, unscreened. All electrons are taken to have one mean free path λ, which isn't calculated. Correlations that make electrons heavier are left out."], "values": {"plasma_frequency_eV": 5.01, "rms_fermi_velocity_1e5_m_per_s": 3.84, "resistivity_times_mean_free_path_1e-16_ohm_m2": 8.29, "lowest_plasma_frequency_eV": 4.56, "highest_plasma_frequency_eV": 5.43, "resistivity_times_mean_free_path_along_best_axis_1e-16_ohm_m2": 7.34, "resistivity_times_mean_free_path_along_worst_axis_1e-16_ohm_m2": 9.65}, "structure": {"cell": {"a": 4.275, "b": 6.048, "c": 12.797}, "sites": [["Sc", "2a", 0, 0, 0], ["Ru", "4h", 0, 0.2368, 0.5], ["Ru", "8l", 0, 0.2571, 0.171], ["Al", "2d", 0.5, 0, 0.5], ["Al", "4i", 0, 0, 0.3312], ["Al", "4j", 0.5, 0, 0.1637]], "relaxed_in": "r²SCAN", "starting_structure": "a calculated one from the Alexandria database"}, "ground_state": {"method": "r²SCAN", "program": "dft", "energy_above_hull_meV_per_atom": 5, "magnetic_order": "none"}, "notes_on_the_results": {"notes": ["The plasma frequency is 5.43 eV along a, 5.01 along b and 4.56 along c, with a root mean square of 5.01. On their own k-mesh, these sums have 0.90 states per eV and atom at the Fermi level.", "The resistivity times λ is 7.34 × 10⁻¹⁶ Ω m² along a, 8.20 along b and 9.65 along c, with a harmonic mean of 8.29."]}, "run_times": {"this_property": ["r²SCAN single point with band energies, 8 runs (12 atoms, 243 k-points): from 8 s (bands at 93 k-points) to 20 s (bands at 728 k-points) on 16 vCPUs, summing to 1.7 min.", "BoltzTraP2, band interpolation and Boltzmann transport, 4 runs (12 atoms): from 7 s (9 bands, 93 irreducible k-points) to 17 s (10 bands, 1,455 irreducible k-points) on 4 vCPUs (AMD EPYC), summing to 41 s.", "Together these used 30 vCPU-minutes."]}}